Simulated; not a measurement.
{"subject": "A step of wet etching: the Zr–O bond of ZrF₃–OZr(OH)₃, attacked in water by H₃O⁺ (hydrolysis), with 3 further water molecules", "context": "The cluster is a free molecule that stands for one site of ZrO₂, with no lattice to hold it. A metal starts with at most four neighbours here, fewer than it has in many solids, and so may react far more easily than its film. Its levels include its uptake of water, which is taken to be fast, so they aren't like for like with a nonmetal's. It can take up only the case's own few waters, which it shares with any second metal, so it may still have too few. The etchant is met in acid baths. Clusters and etchants are crossed systematically, so this needn't be a workable etch, and one step's rate isn't a film's etch rate.", "cluster_smiles": "[OH][Zr]([OH])([OH])[O:2][Zr:1]([F])([F])[F]", "etchant_smiles": "[OH3+:3]", "numbered_atoms": "1 is the centre, 2 leaves it, and 3 or an atom like it attacks. Protons on N, O, S and halogens are free to move, so the names are of the starting forms.", "total_charge": 1, "method": {"search": "A learned potential (OrbMol-v2), with a correction for the solvent that we fitted to DFT, searched at random for the complexes, intermediates and saddles, with protons passing directly or by way of the other molecules. It kept only paths on which the named etchant breaks the named bond, though a water may bind the centre too, and which leave the cluster's other bonds whole. So an attack by another of the molecules, on another bond or on a capping group may be faster. It also left out structures with a further bridge to a metal, which can be much lower. Most of that search ran on a quicker network that we taught to copy the potential, which then refined the lowest. A second search tried more of the waters on each metal, and other ways of sharing them and their protons, at the minima and saddles of the likelier paths, and a third did so again at those that then seemed to decide the barrier. DFT converged those that seemed clearly lower, and ωB97M-V chose among them. B3LYP-D4 binds each of a metal's ligands about 10 kJ/mol more weakly than ωB97M-V. That, and its liking for H₃O⁺, were then allowed for in choosing those forms, the paths and the side wells. All structures are closed shells, so no path by way of radicals, or of the solid's own electrons and holes, was searched.", "structures_and_vibrations": "B3LYP-D4 in PySCF, in a C-PCM continuum of water with SMD's radii (but at least 2 Å for metals), then converged the lowest candidates, followed each saddle downhill to both its ends by relaxations in short steps, and gave the vibrations, by differences of its forces. Its basis is def2-SVP on H to F, and def2-TZVP on heavier atoms without the main groups' f functions, with diffuse functions on N, chalcogens and halogens. Every structure, vibration and energy here is from DFT or beyond. ", "energies": "Final energies are single points by PySCF, in the def2-TZVPD basis with density fitting, in SMD's continuum of water at 25 °C, with SMD18's radii for Br and I and at least 2 Å for each metal. Elements past Kr have def2's scalar-relativistic core potentials, and there is no other relativity, no spin–orbit coupling and no counterpoise correction. The second continuum is C-PCM, with 1.2 times the van der Waals radii (1.32 Å for H, and at least 2.4 Å for metals) and no surface tensions. The values in a vacuum are on the same structures. There most ions with two or more negative charges don't bind their last electrons, which only the basis holds in. CCSD(T) is a composite estimate of its basis limit in a vacuum, with ωB97M-V's solvation energy added: Hartree–Fock in quadruple zeta, MP2's correlation extrapolated from triple and quadruple zeta (both by PySCF), and Psi4's DLPNO-CCSD(T) less its local MP2 in triple zeta, with its normal cut-offs, but for a tight one on pairs and looser ones on triples. The bases are jun-cc-pV(n+d)Z for H, B to F and Al to Cl, cc-pwCVnZ for the d block, and aug-cc-pwCVnZ less its highest diffuse shell for the heavier p block, with core potentials from Cu on. The d block's outer cores and the heavier p block's d shells are correlated, and other cores are frozen. On 14 small reactions of ours, the local approximation was 0.014 eV (0.6% of their mean size) from canonical CCSD(T) on average, and at most 0.04 eV (3%), and bound every complex a little too weakly.", "charges_and_bond_orders": "Charges, Wiberg's bond orders (both in intrinsic atomic orbitals) and frontier levels are ωB97M-V's in SMD. Atoms are numbered by their lines in that point's own structure, and angles are in degrees.", "free_energies": "A free energy adds to each method's energy the zero-point and thermal terms of a rigid rotor and harmonic oscillator, with Grimme's free-rotor entropy for soft modes, at 1 mol/L. Each state is the lowest arrangement that was found for it, with no symmetry number or entropy of conformers, so values are for one bond. Changes of conformer and of hydrogen bonds, the moves of protons away from an intermediate's centre or within the reactants' and products' complexes, and a metal's uptake of water are all taken to be fast.", "barriers_and_rates": "The barrier is the largest rise in free energy along the path, from the separate reactants, their complex, or any intermediate that is reached before that rise's top. B3LYP-D4, with estimated thermal terms, judges which minima off the path are so reached. But where such a minimum seemed deep enough to raise the barrier, and its way in lay within about 30 kJ/mol of that top, ωB97M-V at 25 °C settles it for all methods. Every method's barrier is along the path that is lowest by ωB97M-V, which needn't be its own lowest. Rates are Eyring's, with no tunnelling or recrossing. The continuum is that of pure water at 25 °C at every temperature, which is a rough stand-in for a hot or concentrated bath, and its own entropy is counted in the energy. Bringing molecules together costs a gas's entropy here, so a barrier from the separate reactants probably grows too fast with temperature, by roughly 15 kJ/mol in 100 K, and these rates give no reliable activation energy."}, "known_errors": "These calculations missed their check against measurements, in every method. On 31 measured rates of molecules in water, ωB97M-V's barriers are 13 kJ/mol (17%) off on average, which is over a hundredfold in rate. It orders 49 of 53 clearly different pairs of molecules' rates rightly, but its differences are about as far off as the measured ones are large. Against 19 etch rates of Si, Ge and their compounds, each taken as one site's barrier, it's 27 kJ/mol (30%) off, and orders only 16 of 21 clear pairs rightly, so it doesn't predict selectivities. Its 22 activation energies are 30 kJ/mol (51%) too low on average. No molecule tested an oxidation, fluoride's attack on Si, or any bond of Si or Ge but Si–O, and nothing tested HfO₂, ZrO₂, a low-k film or any III–V compound but AlN. For metals, ωB97M-V's barriers are 15 kJ/mol (29%) too low on average for eight exchanges on dissolved Al and Ga. Against nine etch rates of metals' oxides they are 44 (54%) too low, and order only 8 of 14 clear pairs rightly. Water's own path also runs in such a bath, so a barrier above water's doesn't mean that this etchant slows the step. In our own tests, three new searches in place of the one, with an earlier and less thorough way of following them up, moved 102 barriers by 4 kJ/mol (6%) on average, 13 of them by over 10, and by at most 26. Converging and vibrating the structures again in a triple-zeta basis on every atom moved 21 smaller cases' barriers by 1.2 kJ/mol (1.4%) on average, and by at most 4. The forces leave out the grid's response. Adding it, on a finer grid, moved 34 structures' free energies by 0.3 kJ/mol on average (0.4% of a typical barrier), and by at most 3.", "separate_reactants": {"about": "The zero of every level is the cluster alone at 1 mol/L, and the etchant together with its waters at 1 mol/L, each in the continuum. Its metal has taken up no more water there, so the other levels include any that it then binds.", "cluster": {"centre": "Zr6", "centre's_charge": 2.01, "centre's_neighbours": [{"atoms": "Zr6–O5", "group": "O(Zr), which leaves", "length_ang": 1.915, "bond_order": 1.05, "charge": -0.82, "hydrogen_bonds_accepted": 0}, {"atoms": "Zr6–F7", "group": "F", "length_ang": 1.956, "bond_order": 0.74, "charge": -0.56, "hydrogen_bonds_accepted": 0, "angle_from_the_leaving_atom": 107}, {"atoms": "Zr6–F8", "group": "F", "length_ang": 1.956, "bond_order": 0.73, "charge": -0.56, "hydrogen_bonds_accepted": 0, "angle_from_the_leaving_atom": 108}, {"atoms": "Zr6–F9", "group": "F", "length_ang": 1.955, "bond_order": 0.73, "charge": -0.56, "hydrogen_bonds_accepted": 0, "angle_from_the_leaving_atom": 108}], "highest_filled_eV": -11.29, "lowest_empty_eV": 0.469, "imaginary_modes_counted_as_real_per_cm": ["26i"]}, "etchant_with_its_waters": {"molecules": "H₃O⁺ + 3 H₂O", "highest_filled_eV": -12.24, "imaginary_modes_counted_as_real_per_cm": ["30i"]}}, "mechanism": "hydrolysis, in which the metal's uptake of water isn't counted as a step of its own", "lowest_path_found": [{"point": "the reactants' complex", "molecules": "Zr₂H₁₂O₈F₃⁺", "free_energy_at_25_C_kJ_per_mol": {"ωB97M-V": -127.5, "PBE0-D3(BJ)": -93.4, "r²SCAN-D4": -115.0, "LC-ωPBE-D3(BJ)": -114.3, "ωB97M-V in C-PCM": -166.4}, "energy_without_thermal_terms_by_ωB97M-V_kJ_per_mol": -205.4, "centre": "Zr6", "centre's_charge": 1.83, "centre's_neighbours": [{"atoms": "Zr6–O5", "group": "O(Zr), which leaves", "length_ang": 1.963, "bond_order": 0.93, "charge": -0.79, "hydrogen_bonds_accepted": 0}, {"atoms": "Zr6–F7", "group": "F", "length_ang": 2.049, "bond_order": 0.54, "charge": -0.6, "hydrogen_bonds_accepted": 1, "angle_from_the_leaving_atom": 96}, {"atoms": "Zr6–F8", "group": "F", "length_ang": 1.995, "bond_order": 0.67, "charge": -0.59, "hydrogen_bonds_accepted": 0, "angle_from_the_leaving_atom": 103}, {"atoms": "Zr6–F9", "group": "F", "length_ang": 1.984, "bond_order": 0.69, "charge": -0.57, "hydrogen_bonds_accepted": 0, "angle_from_the_leaving_atom": 101}, {"atoms": "Zr6–O12", "group": "OH₂", "length_ang": 2.273, "bond_order": 0.34, "charge": -0.73, "hydrogen_bonds_accepted": 0, "angle_from_the_leaving_atom": 85}, {"atoms": "Zr6–O13", "group": "OH₂", "length_ang": 2.325, "bond_order": 0.29, "charge": -0.71, "hydrogen_bonds_accepted": 0, "angle_from_the_leaving_atom": 165}]}, {"point": "saddle 1", "what": "Between the two ends of its descents, Zr6–O5 breaks.", "unstable_mode_per_cm": "138i", "that_mode_mostly_changes": ["O5–Zr6"], "free_energy_at_25_C_kJ_per_mol": {"ωB97M-V": -68.0, "PBE0-D3(BJ)": -41.9, "r²SCAN-D4": -58.6, "LC-ωPBE-D3(BJ)": -60.7, "ωB97M-V in C-PCM": -100.5}, "energy_without_thermal_terms_by_ωB97M-V_kJ_per_mol": -135.0, "centre": "Zr6", "centre's_charge": 1.96, "centre's_neighbours": [{"atoms": "Zr6–O5", "group": "OH(Zr), which leaves", "length_ang": 3.227, "bond_order": 0.06, "charge": -0.83, "hydrogen_bonds_accepted": 0}, {"atoms": "Zr6–F7", "group": "F", "length_ang": 1.978, "bond_order": 0.68, "charge": -0.57, "hydrogen_bonds_accepted": 0, "angle_from_the_leaving_atom": 59}, {"atoms": "Zr6–F8", "group": "F", "length_ang": 1.951, "bond_order": 0.76, "charge": -0.54, "hydrogen_bonds_accepted": 0, "angle_from_the_leaving_atom": 167}, {"atoms": "Zr6–F9", "group": "F", "length_ang": 1.972, "bond_order": 0.72, "charge": -0.56, "hydrogen_bonds_accepted": 0, "angle_from_the_leaving_atom": 97}, {"atoms": "Zr6–O11", "group": "OH₂", "length_ang": 2.233, "bond_order": 0.38, "charge": -0.73, "hydrogen_bonds_accepted": 0, "angle_from_the_leaving_atom": 81}, {"atoms": "Zr6–O13", "group": "OH", "length_ang": 2.02, "bond_order": 0.74, "charge": -0.83, "hydrogen_bonds_accepted": 1, "angle_from_the_leaving_atom": 72}]}, {"point": "the products' complex", "molecules": "ZrH₆O₃F₃⁺ + ZrH₆O₅", "free_energy_at_25_C_kJ_per_mol": {"ωB97M-V": -86.7, "PBE0-D3(BJ)": -67.2, "r²SCAN-D4": -82.1, "LC-ωPBE-D3(BJ)": -83.3, "ωB97M-V in C-PCM": -117.1}, "energy_without_thermal_terms_by_ωB97M-V_kJ_per_mol": -157.1, "centre": "Zr6", "centre's_charge": 1.92, "centre's_neighbours": [{"atoms": "Zr6–O5", "group": "OH(Zr), which leaves", "length_ang": 6.705, "bond_order": 0, "charge": -0.83, "hydrogen_bonds_accepted": 0}, {"atoms": "Zr6–F7", "group": "F", "length_ang": 1.967, "bond_order": 0.72, "charge": -0.56, "hydrogen_bonds_accepted": 0}, {"atoms": "Zr6–F8", "group": "F", "length_ang": 1.967, "bond_order": 0.72, "charge": -0.56, "hydrogen_bonds_accepted": 0}, {"atoms": "Zr6–F9", "group": "F", "length_ang": 1.967, "bond_order": 0.72, "charge": -0.56, "hydrogen_bonds_accepted": 0}, {"atoms": "Zr6–O10", "group": "OH₂", "length_ang": 2.208, "bond_order": 0.4, "charge": -0.72, "hydrogen_bonds_accepted": 0}, {"atoms": "Zr6–O11", "group": "OH₂", "length_ang": 2.201, "bond_order": 0.41, "charge": -0.72, "hydrogen_bonds_accepted": 0}, {"atoms": "Zr6–O13", "group": "OH₂", "length_ang": 2.211, "bond_order": 0.4, "charge": -0.71, "hydrogen_bonds_accepted": 0}]}], "barrier": {"at_25_C_kJ_per_mol": {"ωB97M-V": 59.5, "PBE0-D3(BJ)": 51.5, "r²SCAN-D4": 56.4, "LC-ωPBE-D3(BJ)": 53.6, "ωB97M-V in C-PCM": 65.9}, "range_over_the_methods_kJ_per_mol": 14.4, "that_range_as_percent_of_ωB97M-V's_barrier": 24, "by_ωB97M-V_it_runs": "from the reactants' complex to saddle 1", "its_parts_by_ωB97M-V_kJ_per_mol": {"energy_in_a_vacuum": 62.1, "the_continuum": 8.3, "zero_point_energy": -9.7, "thermal_enthalpy": -0.9, "minus_T_times_entropy": -0.2}, "the_same_rise_by_the_structures'_B3LYP-D4_kJ_per_mol": 54.2}, "rates": [{"celsius": 25, "barrier_by_ωB97M-V_kJ_per_mol": 59.5, "log10_of_the_rate_per_second_with_1_mol_per_L_of_etchant": {"ωB97M-V": 2.4, "PBE0-D3(BJ)": 3.8, "r²SCAN-D4": 2.9, "LC-ωPBE-D3(BJ)": 3.4, "ωB97M-V in C-PCM": 1.3}}, {"celsius": 80, "barrier_by_ωB97M-V_kJ_per_mol": 59.7, "log10_of_the_rate_per_second_with_1_mol_per_L_of_etchant": {"ωB97M-V": 4.0, "PBE0-D3(BJ)": 5.2, "r²SCAN-D4": 4.5, "LC-ωPBE-D3(BJ)": 4.9, "ωB97M-V in C-PCM": 3.1}}, {"celsius": 160, "barrier_by_ωB97M-V_kJ_per_mol": 60.0, "log10_of_the_rate_per_second_with_1_mol_per_L_of_etchant": {"ωB97M-V": 5.7, "PBE0-D3(BJ)": 6.7, "r²SCAN-D4": 6.1, "LC-ωPBE-D3(BJ)": 6.4, "ωB97M-V in C-PCM": 4.9}}], "net_reaction": {"about": "That bond's reaction with the neutral reagent, between separate molecules in the continuum with no explicit water, each at 1 mol/L but for water, which is pure. Against eight measured equilibria, ωB97M-V's net reactions are 28 kJ/mol (109%) too favourable for the four in which HF replaces a borate's OH, and 6 (47%) off on average for the rest.", "smiles": "O + [OH][Zr]([OH])([OH])[O][Zr]([F])([F])[F] >> [OH][Zr]([F])([F])[F] + [OH][Zr]([OH])([OH])[OH]", "free_energy_at_25_C_kJ_per_mol": {"ωB97M-V": 9.3, "PBE0-D3(BJ)": 12.0, "r²SCAN-D4": 10.7, "LC-ωPBE-D3(BJ)": 10.4, "CCSD(T)": 17.0, "ωB97M-V in C-PCM": 10.7}, "energy_without_thermal_terms_by_ωB97M-V_kJ_per_mol": 39.8}, "starts_in_the_search": 12490, "series": ["MF₃–OM(OH)₃, in which what changes is the element M", "ZrF₃–OZr(OH)₃ with each etchant"], "structures_ang": {"the separate cluster": ["O -1.064 2.371 -0.874", "Zr -0.088 0.650 -0.925", "O -1.231 -0.788 -1.661", "O 1.589 0.821 -1.964", "O 0.393 0.141 0.952", "Zr 0.388 -1.192 2.327", "F 1.721 -0.667 3.659", "F -1.405 -1.240 3.106", "F 0.851 -2.907 1.510", "H -1.954 2.585 -1.188", "H -1.088 -1.344 -2.441", "H 1.889 1.569 -2.501"], "the reactants' complex": ["O 0.140 -3.062 -1.025", "Zr 0.929 -1.200 0.089", "O 1.906 0.515 0.541", "O 1.649 -2.481 1.385", "O -0.799 -0.635 0.863", "Zr -1.938 0.964 0.916", "F -1.640 1.481 -1.045", "F -2.370 1.138 2.855", "F -3.704 0.185 0.458", "O 2.701 -1.598 -1.372", "O 0.122 -0.313 -1.861", "O -0.012 2.099 1.325", "O -2.753 3.141 0.906", "H -2.541 3.763 0.190", "H 2.839 0.643 0.761", "H 2.104 -3.316 1.549", "H -0.076 -3.859 -0.512", "H 3.059 -0.852 -1.882", "H 2.625 -2.339 -1.996", "H -0.531 0.417 -1.715", "H 0.738 -0.023 -2.552", "H 0.082 3.024 1.052", "H 0.823 1.605 1.045", "H -0.554 -2.963 -1.697", "H -2.799 3.667 1.721"], "saddle 1": ["O 1.411 0.221 -0.735", "Zr 0.496 0.086 1.309", "O -0.960 1.430 0.876", "O 0.289 -0.063 3.244", "O -0.401 -1.531 0.581", "Zr -2.106 -1.090 -2.124", "F -3.010 -1.568 -0.430", "F -3.240 -0.450 -3.577", "F -2.072 -2.962 -2.742", "O 1.845 1.977 1.572", "O -2.202 0.989 -1.316", "O 2.549 -0.884 1.649", "O -0.159 -0.746 -2.536", "H 0.830 -0.133 -1.490", "H -1.221 2.198 1.404", "H 0.598 -0.092 4.157", "H -1.296 -1.845 0.780", "H 1.740 2.707 0.939", "H 2.802 1.847 1.677", "H -1.733 1.216 -0.434", "H -2.036 1.727 -1.925", "H 3.035 -1.276 0.905", "H 2.679 -1.471 2.412", "H 1.845 1.033 -1.039", "H 0.318 -1.319 -3.158"], "the products' complex": ["O 0.321 -0.293 2.090", "Zr 1.317 -1.247 0.586", "O -0.401 -1.873 -0.294", "O 1.881 0.447 -0.332", "O 2.637 -2.236 1.678", "Zr -2.055 2.063 -0.436", "F -2.709 2.216 -2.284", "F -3.814 2.048 0.445", "F -1.728 3.983 -0.164", "O -2.274 -0.130 -0.289", "O -0.840 1.851 1.386", "O 2.224 -2.549 -1.107", "O -0.143 1.603 -1.448", "H 0.031 -0.683 2.927", "H -0.489 -2.635 -0.885", "H 2.735 0.902 -0.284", "H 2.863 -3.177 1.678", "H -1.535 -0.839 -0.327", "H -3.016 -0.510 0.207", "H -0.392 0.978 1.704", "H -0.311 2.593 1.720", "H 1.937 -2.423 -2.026", "H 3.185 -2.691 -1.134", "H -0.107 1.403 -2.396", "H 0.683 1.200 -1.015"]}, "run_times": ["search by a learned potential (OrbMol-v2) plus a model of solvation (25 atoms): 634 s on 32 vCPUs (AMD EPYC).", "convergence of saddles, with the descents to their ends, by B3LYP-D4 in C-PCM water, in PySCF (25 atoms): 820 s on 16 vCPUs (AMD EPYC).", "relaxation of the lowest candidates by B3LYP-D4 in C-PCM water, in PySCF, 3 runs (25 atoms): 479 to 674 s each on 16 vCPUs (AMD EPYC, Intel Xeon).", "search by a learned potential (OrbMol-v2) plus a model of solvation, 5 runs (12 to 25 atoms): 78 to 742 s each on 16 vCPUs (AMD EPYC, Intel Xeon).", "vibrations by B3LYP-D4 in C-PCM water, in PySCF, 4 runs (25 atoms): 671 to 766 s each on 32 vCPUs (AMD EPYC).", "def2-TZVPD single points in PySCF, in four functionals in SMD water, and in ωB97M-V also in C-PCM and a vacuum, 4 runs (25 atoms): 661 to 894 s each on 8 vCPUs (AMD EPYC).", "relaxation of the lowest candidates by B3LYP-D4 in C-PCM water, in PySCF (12 atoms): 919 s on 8 vCPUs (AMD EPYC).", "vibrations by B3LYP-D4 in C-PCM water, in PySCF (12 atoms): 248 s on 16 vCPUs (AMD EPYC).", "relaxation of the lowest candidates by B3LYP-D4 in C-PCM water, in PySCF, 4 runs (3 to 13 atoms): 17 to 136 s each on 4 vCPUs (AMD EPYC).", "vibrations by B3LYP-D4 in C-PCM water, in PySCF, 4 runs (3 to 13 atoms): 7 to 149 s each on 4 vCPUs (AMD EPYC, Intel Xeon).", "search by a learned potential (OrbMol-v2) plus a model of solvation, 3 runs (3 to 9 atoms): 10 to 228 s each on 4 vCPUs (AMD EPYC).", "def2-TZVPD single points in PySCF, in four functionals in SMD water, and in ωB97M-V also in C-PCM and a vacuum, 5 runs (3 to 13 atoms): 18 to 476 s each on 4 vCPUs (AMD EPYC)."]}